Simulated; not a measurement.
{"step": "ZrCp2Cl2* + H* → ZrCpCl2* + CpH*", "abbreviations": {"CpH": "cyclopentadiene, C5H6", "Cp": "cyclopentadienyl, C5H5"}, "face": "D0₂₃-ZrAl₃(110)", "about": "Part of a network of reactions for the thermal atomic layer deposition of ZrAl3 on itself. The slab was cut from the crystal at rev-vdW-DF2's lattice (a = 4.007, c = 17.296 Å), and is 8.6 Å thick, with its lowest 57% of atoms held and Al outermost. In rev-vdW-DF2 it had the lowest surface energy of 26 endings of 5 low-index faces that aren't polar, each in its smallest cell, at chemical potentials midway between those of the film's equilibria with its two neighbouring solids. In rev-vdW-DF2's tests of this slab with Cl, CO and an adatom, a finer k-mesh than the energies' moved an energy of adsorption by up to 0.03 eV (1.9%), a wider cell (where the site was the same) by 0.01 eV (0.7%), and more held layers by 0.05 eV (3.6%), where the percentages are of those energies' mean size. The film is taken to be this form of the crystal, though it may grow in another, or be amorphous.", "method": "Plane-wave PAW DFT in our DFT code. rev-vdW-DF2 made the structures and vibrations, from starts that learned potentials proposed, and r²SCAN+rVV10, optB88-vdW and RPBE are single points on those structures. optB88-vdW is close kin to rev-vdW-DF2, so their agreement shows little, and RPBE has no dispersion, so it binds large fragments too weakly. A star marks what is adsorbed. Each fragment is alone in its cell on a clean face, where a film that grows is crowded and rough. Energies are electronic, with no zero-point energy unless they say so. The slab is Al110Zr30, with its lowest 80 atoms held, in a cell of 2.45 nm² by 30 Å, with a dipole correction. Its k-mesh is 2×2 shifted for structures and 2×2 shifted for energies, which are extrapolated from a Gaussian smearing of 0.2 eV. Each energy had a search for lower electronic states. rev-vdW-DF2's also tested for a magnet, and the other methods have spin only where it found one. Wavenumbers are with the slab held still, so by the reduced mass the stretch of a bond to one of its atoms is too low, by up to about half where that atom is much the lighter. Reactants and products are each at their lowest found, and apart, from runs that aren't among those timed here. For a metal complex that any cycle doses, a whole silane, H2, O2, O3 and N2O, that is only among the forms in which it lands from the gas. Atoms count as bonded within 1.22 times the sum of their covalent radii plus 0.1 Å, and hollows of different stacking aren't told apart.", "search": "The learned potential PET-MAD began 64 scans, and refined the lowest. Another learned potential climbed from 32 copies of the lowest tops. DFT tried 3 of the lowest paths, and a lower one may exist. Moves between sites and conformers are taken to be faster than the step. One calculator jumped between all these structures, which is the likely cause of any warning on its trajectory's energy.", "known_errors": ["Against 15 barriers of small molecules on Ru, Rh, Ir and NiAl, derived from measurements (three are those of functionals that match molecular beams, one of them RPBE), the mean absolute error was 0.41 eV (46% of the mean size) in rev-vdW-DF2, 0.50 (55%) in r²SCAN+rVV10, 0.35 (39%) in optB88-vdW and 0.16 (18%) in RPBE. On average rev-vdW-DF2 put the 7 from the gas 0.56 eV (77%) too low, the 5 splittings on the surface 0.29 eV (31%) too low and the 3 recombinations 0.28 eV (22%) too high. In rev-vdW-DF2, 29 differences between them of over 0.2 eV (0.87 on average) were 58% off, and 86% had the right sign. So rev-vdW-DF2 missed our pass mark (0.2 eV and 25%, with differences under 50% off and 85% right in sign). RPBE met it. Trends between faces are barely tested. No measured case had a halogen, a precursor or a large ligand, or was on Mo or a silicide.", "In all 26 whole reactions that were checked against tabulated enthalpies (of metal halides, carbonyls and RuO₄), all four methods put the way from the gaseous precursor to the film too far uphill, by a mean 1.6 to 1.9 eV a molecule (47% to 57% of the mean size). Their spread doesn't show this error, and how it's shared among the steps is unknown.", "A random 162 steps were searched again on PET-MAD alone, about three times as hard and from another seed. In rev-vdW-DF2 its top was over 0.1 eV lower (about 14% of a typical barrier) in 24, and that much higher in 11. Only 10 of the lower ones were converged saddles that lead to the products, and those were at most 0.5 eV lower.", "As a test of the program alone, VASP made r²SCAN+rVV10 single points on the same structures for 1099 steps of smaller fragments without spin. Its barriers differed from our DFT code's by a mean 0.004 eV (0.6% of their mean size), and by at most 0.03."], "outcome": "On the lowest proposed path DFT couldn't converge this step's saddle, so the barrier is only an estimate, which may be too high or too low. The top is no stationary point: DFT relaxed it with its reacting coordinates held where PET-MAD's path was highest, and with springs on any other bond within the adsorbate that was about to part. Its distances from the slab were held too, as a first relaxation slid away from that point or was otherwise unsound. ", "reaction_energy_eV": {"rev-vdW-DF2": -0.38, "r²SCAN+rVV10": -0.29, "optB88-vdW": -0.3, "RPBE": -0.02, "range": "0.36 eV, 145% of their mean size (0.09 eV without RPBE)", "signs": "too near zero to tell"}, "in_rev-vdW-DF2": {"apart": {"ZrCp2Cl2*": "Cl to 1 Al (×2)", "H*": "H to 2 Al", "ZrCpCl2*": "Zr to 5 Al; Cl to 1 Al (×2)", "CpH*": "C to 1 Al (×2)"}, "at_the_top": {"bonds_to_the_slab_Å": {"Zr1–Al(s)": [3.2, 3.4, 3.44], "Cl22–Al(s)": [2.33], "Cl23–Al(s)": [2.31], "H24–Al(s)": [1.87], "H24–Zr(s)": [2.01]}, "own_bonds_Å": {"C2–C4": 1.43, "C4–C6": 1.41, "Zr1–C8": 2.61, "C6–C8": 1.43, "C2–C10": 1.39, "C8–C10": 1.45, "Zr1–C12": 2.54, "Zr1–C14": 2.5, "C12–C14": 1.42, "Zr1–C16": 2.5, "C14–C16": 1.42, "Zr1–C18": 2.54, "C16–C18": 1.42, "Zr1–C20": 2.57, "C12–C20": 1.41, "C18–C20": 1.42, "Zr1–Cl22": 2.62, "Zr1–Cl23": 2.55}, "bader_charge_e": -1.49, "bader_charges_e": {"Zr1": 1.81, "C2": -0.04, "C4": -0.15, "C6": -0.11, "C8": -0.25, "C10": -0.05, "C12": -0.12, "C14": -0.17, "C16": -0.18, "C18": -0.13, "C20": -0.12, "Cl22": -0.81, "Cl23": -0.81}, "work_function_eV": {"clean": 4.21, "with_it": 4.03}, "d_band_centre_of_the_bonded_atoms_when_clean_eV": 1.24, "largest_move_of_a_slab_atom_Å": 0.18, "wavenumbers_cm-1": "18i 18 28 29 48 57 83 104 108 130 137 153 163 196 204 226 237 262 269 290 306 321 575 585 585 589 678 709 714 754 775 784 798 809 815 827 830 845 862 879 904 974 999 1001 1003 1029 1045 1048 1056 1111 1122 1228 1244 1293 1328 1343 1355 1364 1389 1420 1428 1447 3076 3079 3101 3107 3118 3119 3126 3143 3156 3164"}}, "notes": ["ZrCp2Cl2* is taken as it lands from the gas, with no full bond from its Zr to the slab. A form with one may be much lower, and may be the one in which it lands on another face.", "Whatever has over nine atoms other than H is in a wider cell than the rest. Each energy is taken against its own cell's clean slab."], "run_times": ["a search for a fragment's poses with the learned potential PET-MAD (163 atoms): 2,046 s on 16 vCPUs (AMD EPYC).", "a search for a step's saddles with the learned potential PET-MAD (164 atoms): 9,761 s on 16 vCPUs (Intel Xeon).", "rev-vdW-DF2 search for a saddle and its ends in our DFT code, with the learned potential PET-MAD choosing the steps (164 atoms): 13,335 s on 16 vCPUs (AMD EPYC).", "rev-vdW-DF2 relaxation of a slab in our DFT code (140 atoms): 65 s on 16 vCPUs (AMD EPYC).", "rev-vdW-DF2 single point on a slab in our DFT code, with a search for lower electronic states, 3 runs (140 to 164 atoms): 97 to 773 s each on 16 vCPUs (Intel Xeon).", "r²SCAN+rVV10 single point on a slab in our DFT code, with a search for lower electronic states, 2 runs (140 to 164 atoms): 175 to 307 s each on 16 vCPUs (AMD EPYC).", "optB88-vdW single point on a slab in our DFT code, with a search for lower electronic states, 2 runs (140 to 164 atoms): 56 to 92 s each on 16 vCPUs (AMD EPYC).", "RPBE single point on a slab in our DFT code, with a search for lower electronic states, 2 runs (140 to 164 atoms): 41 to 58 s each on 16 vCPUs (AMD EPYC).", "searches for saddles and their ends with a learned potential, and not DFT (164 atoms): 32 s on one shared H100.", "rev-vdW-DF2 relaxation of a held top in our DFT code, with the learned potential PET-MAD choosing the steps (164 atoms): 407 s on 16 vCPUs (Intel Xeon).", "rev-vdW-DF2 force constants of an adsorbate by finite differences in our DFT code, 4 runs (164 atoms): 1,388 to 3,024 s each on 16 vCPUs (AMD EPYC, Intel Xeon)."]}